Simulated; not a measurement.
{"film": "amorphous InGaZnO₄", "defect": "one added H", "method": "Plane-wave PAW DFT in VASP 6.6.1, with the potentials In_d, Ga_d_GW, Zn, O and H, at 450 eV, in a periodic amorphous cell of about 72 metal atoms, made self-consistent at the one k-point (¼, ¼, ¼). Each run begins with a rough one in PBEsol, which in a charged cell gives a BRMIX warning, as it starts from neutral atoms. Every run is a single point at a structure that r²SCAN relaxed in our DFT code, in a cell that a learned potential had quenched. A defect's structure is a minimum from a search about one site. It needn't be the lowest there, nor its charge the stable one. The cell has one defect for about 100 O, and a uniform background cancels any charge. Its O are matched to the perfect film's by the least movement, which also names any vacant site, and a distance from the defect is from the nearest of that site and its H. r²SCAN and LAK are meta-GGAs, and HSE06 is a screened hybrid. A shift is a core electron's binding energy, as XPS sees it, less its element's mean in the perfect cell. An initial-state shift has no hole, and is that of the depth of r²SCAN's 1s level, for the metals too. A shift with the hole comes from the cost in total energy of taking an electron from one atom's O 1s, In 3d, Ga 2p or Zn 2p shell and out of the cell, while the valence electrons relax, without spin, and the atoms and the other core electrons are held. That cost less the 1s level's depth is set against its mean over eight O, or two atoms of that metal, drawn at random from the perfect cell, and the difference is added to the initial-state shift. A defect's cell is aligned with the perfect one on the levels of the half of the atoms that lie furthest from the defect. The atoms described are any hydroxyl's O, the nearest metal to any H on metal and, where electrons are trapped, the nearby metal or pair of metals whose spheres gain most s electrons in r²SCAN. Beside an H, those must also match the metals that hold the electrons in our DFT code. If that leaves no O or no metal, the most changed one is added, which is that within 4 Å whose 1s level the defect moves most, up or down. In, Ga and Zn count as bonded to O within 2.65, 2.35 and 2.5 Å, and to H within 2.45, 2.2 and 2.25, and H to O within 1.3.", "film's_making": "The film is modelled by 8 cubic, periodic and stoichiometric cells of 168 atoms, with no surface and no hydrogen of their own. A learned potential cooled each from a melt, at 10 K/ps from 1,900 to 700 K, at no pressure. r²SCAN relaxed the cells to zero pressure, though a cube keeps a shear stress of about 1 GPa, and aged them: it put a vacancy (neutral, and +2) or a proton at each O, or a hydride beside each metal atom, relaxed, undid that and relaxed again, and kept any form that was over 0.04 eV lower with no O–O or metal–metal bond. A wider search can still find lower ones. A sputtered or ALD film isn't made so, and its structure may differ.", "known_errors": "An initial-state shift can have the wrong sign beside a defect: in our first 450 or so defects, r²SCAN's hole added 0.4 to 1.0 eV at a hydroxyl, and took 0.3 to 1.0 eV from a metal with trapped electrons, 0.2 ± 0.1 from a hydride's metal and 0.1 ± 0.2 from an O beside a vacancy. Beside a charged defect that was alone, with no free carriers, the shifts would be roughly 0.2 eV higher for each positive charge and lower for each negative one, which can be 100% of them, and that isn't added. The few drawn atoms leave the zero of the shifts with a hole unsure by about 0.04 eV, or 8% of a shift of 0.5 eV. In five defects' cells, a cutoff of 600 eV or four k-points moved r²SCAN's shifts by at most 0.01 eV, or 2% of their mean size. Between gases, such shifts were within about 5% of those of PySCF with all electrons, though each metal had only two or three gases. No larger cell was tried, and no second code has repeated a film.", "lab_check": "Against hydroxyls' measured O 1s shifts in eight crystalline hydroxides and oxyhydroxides, r²SCAN's were 14% (0.16 eV) off on average, mostly too small, which passes our bar of 25%. LAK's and HSE06's were 12% off. In amorphous InGaZnO₄, ZnGa₂O₄ and ZnAl₂O₄, seven separations of O 1s from a metal's line, less the same in that metal's own oxide, were 92% (0.23 eV) off in r²SCAN, which misses that bar, though the sources themselves scatter by 0.1 to 0.3 eV. The shifts of metal–metal bonds in GaSe and InSe had the right sign and were 33% too small, but are too few for a test. No shift at a vacancy or a hydride was checked.", "series": "XPS shifts: added H atoms in amorphous InGaZnO₄", "cell": {"name": "cell 3, site 110", "atoms_with_no_defect": "In24 Ga24 Zn24 O96", "side_Å": 12.92, "film's_density_g/cm³": 5.84}, "charge": "+1", "hydrogen_is": "a hydroxyl", "atoms_within_4_Å_of_the_defect_or_described_below,_by_their_numbers_in_this_cell,_xyz_in_Å": "H 168: 0.00 0.00 0.00; O 118: 0.93 0.31 0.25; O 84: -1.38 -0.54 -0.32; Ga 43: 1.66 -0.48 1.81; In 12: 2.35 -0.35 -1.12; In 18: -1.74 -1.26 1.69; O 98: -0.03 -0.67 2.68; In 4: -2.63 1.12 -0.26; Ga 24: -1.51 -2.19 -1.25; O 134: 0.31 -2.64 -1.40; O 137: 1.09 -0.14 -2.88; O 110: -1.79 2.59 0.87; Zn 52: -0.33 1.10 -3.07; O 77: -1.89 1.84 -2.21; O 130: 3.44 -0.22 0.67; O 153: -1.82 -3.01 0.52; O 143: -3.27 0.23 1.69; O 165: 2.43 -2.18 1.87; O 111: -2.38 -1.32 -2.86; Zn 62: -0.59 3.95 0.09; O 131: 2.22 0.52 3.28", "about_this_form": ["The film doesn't go back once this defect is undone, so its changes include a lasting rearrangement."], "atoms": [{"line": "O 1s of atom 118", "is": "a hydroxyl's O", "neighbours_(and_how_many_O_each_metal_has)": "Ga at 1.89 Å (5 O), In at 2.08 Å (5 O); H at 1.013 Å", "from_the_defect_Å": 1.01, "in_the_perfect_film": "Ga at 1.83 Å (5 O), In at 2.08 Å (6 O), In at 2.25 Å (6 O)", "moved_from_there_Å": 0.81, "initial-state_shift_in_r²SCAN_eV": 0.41, "of_which_the_change_from_the_perfect_film_eV": 0.91, "shift_with_the_hole_eV": {"r²SCAN": 0.98, "LAK": 1.08, "HSE06": 1.01}}, {"line": "Ga 2p of atom 43", "is": "the most changed metal within 4 Å", "neighbours": "O at 1.86, 1.87, 1.89, 1.92 and 2.13 Å; nearest metal Ga at 2.88 Å", "from_the_defect_Å": 2.5, "in_the_perfect_film": "O at 1.83, 1.86, 1.87, 2.04 and 2.06 Å; nearest metal Ga at 2.82 Å", "moved_from_there_Å": 0.22, "initial-state_shift_in_r²SCAN_eV": 0.05, "of_which_the_change_from_the_perfect_film_eV": 0.3, "shift_with_the_hole_eV": {"r²SCAN": 0.08, "LAK": 0.11, "HSE06": 0.1}}], "other_atoms_within_4_Å": {"columns": "the atom (and its neighbours), its distance from the defect in Å, its initial-state shift in r²SCAN, and the change in that from the perfect film, in eV", "rows": ["O 84 (In2Ga) 1.52 -0.16 0.48", "In 12 (5 O, was 6 O) 2.62 0.21 0.05", "In 18 (5 O, was 6 O) 2.73 -0.32 -0.26", "O 98 (In2Ga, was In2GaZn) 2.77 -0.11 -0.08", "In 4 (5 O) 2.87 -0.14 -0.01", "Ga 24 (5 O) 2.94 0.02 0.09", "O 134 (Ga2Zn, was InGa2Zn) 3.00 0.14 0.21", "O 137 (InZn3) 3.08 0.16 0.23", "O 110 (In2Zn) 3.27 -0.26 -0.13", "Zn 52 (4 O) 3.28 0.49 0.17", "O 77 (In3Zn) 3.44 0.42 0.01", "O 130 (InGa2) 3.51 -0.43 0.15", "O 153 (InGaZn2, was InGa2Zn) 3.55 -0.32 -0.08", "O 143 (In3Ga) 3.69 0.16 0.04", "O 165 (Ga3) 3.76 0.23 0.19", "O 111 (InGa2) 3.95 0.00 -0.22", "Zn 62 (4 O) 3.99 -0.41 0.01", "O 131 (In2Ga2) 4.00 0.54 -0.07"]}, "initial-state_shifts_in_r²SCAN_of_the_cell's_95_O_other_than_a_hydroxyl's": {"mean_change_from_the_perfect_film_of_the_12_within_4_Å_eV": 0.06, "greatest_eV": {"here": 1.08, "at_the_same_sites_in_the_perfect_film": 1.0}, "number_over_+0.8_eV": {"here": 4, "at_the_same_sites_in_the_perfect_film": 2}}, "rough_addition_to_the_shifts_beside_the_defect_if_it_were_alone,_with_no_background_or_free_carriers,_as_a_point_charge_in_the_film's_calculated_static_permittivity_eV": 0.2, "mean_seconds_for_one_hole_on_16_vCPUs,_with_the_last_two_starting_from_r²SCAN's_orbitals": {"the start in PBEsol": 164, "r²SCAN": 317, "LAK": 327, "HSE06": 1812}, "run_times": ["r²SCAN ground state, with core levels and field gradients, in VASP, 2 runs (168 to 169 atoms): 440 to 908 s each on 16 vCPUs (AMD EPYC).", "single points with a core hole in r²SCAN, then LAK, then HSE06, in VASP, 2 runs (169 atoms): 2,380 to 2,862 s each on 16 vCPUs (Intel Xeon).", "LAK ground state, with core levels and field gradients, in VASP (169 atoms): 1,064 s on 16 vCPUs (AMD EPYC).", "HSE06 ground state, with core levels and field gradients, in VASP (169 atoms): 4,452 s on 16 vCPUs (AMD EPYC)."]}